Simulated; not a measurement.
{"material": "amorphous SiO₂/largely crystalline HfO₂ with an oxide layer of 50% Eu and 50% Lu, at 10.9×10¹⁴ cations/cm²", "family": "thinner and thicker dipole layers between amorphous silica and largely crystalline hafnia", "design": {"dopant": "Eu", "codopant": "Lu", "share": 50, "cations": 12}, "added_cations_1e14_per_cm2": {"Eu": 5.44, "Lu": 5.44}, "method": "Learned potentials made this structure. NEP89 quenched the two films, and PET-MAD relaxed them, and then, with every mass set to 25 u, melted the middle of the stack at 5000 K, held it at 3200 K for 4.5 ps, cooled it to 1400 K in 9 ps and then to 100 K, and relaxed it. r²SCAN in VASP at 420 eV (PAW, Γ point, dipole correction) then relaxed it for up to 12 steps, towards 0.12 eV/Å. Atoms tagged 0 stayed where the potentials put them, and those tagged 2 moved as one body. A threshold shift is the vacuum step of a blank, which is the same stack with a layer of HfO₂, less this stack's. The learned potential is poor for open 4f shells, so it melted Y in place of Eu, and only the DFT relaxation tells the two apart. There Eu is trivalent, with its 4f electrons held in the core, so their levels are left out of the gap. Our DFT code has no PAW file of Eu, Gd or Yb with 4f in the core, so VASP calculated these cells. The undoped ones are our DFT code's. The blank's layer has as many cations as this one. What HSE06 adds to the blank is taken from a blank with eight. No cell was tested for whether bonds still join the silica to the hafnia.", "check_against_measurements": "At this dose the method failed its check. With La, Al and Y, mean shifts from the blank were 0.37 V off, where predicting no shift gives 0.29, though the three came out in the measured order. From the stack with no layer, which wasn't the check's zero, they were 0.20 V off. The measured values were interpolated or scaled from other doses, and the other elements and quantities are unchecked at this one. No measured shift was compared for Eu. No measured shift was compared for Lu.", "limits": "There is no silicon channel, gate metal or fixed charge, and the layer was put at the interface by hand. The potentials have no explicit long-range electrostatics. PET-MAD's energies favour large dipoles more than r²SCAN's do, so it probably exaggerates differences between layers. The slab's free faces can set its gap. The melt's height is fixed by an assumed volume for each oxide, which the added thickness mostly repeats.", "note": "This is one small glass. Its step scatters from glass to glass by 0.6 to 1.2 V, depending on the layer, so only the mean of many is a prediction. A state's shares are of its weight inside VASP's PAW spheres, and another division would give other shares.", "zero_of_the_shifts": "The blank only adds HfO₂ to HfO₂, which should shift nothing, yet its vacuum step lies 0.41 ± 0.05 V from that of the stack with no layer, for an unknown cause. So the zero of these shifts is unsure by about that much, and those from the blank were mostly more negative than the measured ones.", "threshold_shift_of_all_cells_V": {"mean": -0.545, "standard_error": 0.083, "cells": 128, "mean_from_the_stack_with_no_layer": -0.135}, "r2SCAN": {"vacuum_step_hafnia_less_silica_eV": -1.719, "slab_gap_eV": 3.638, "highest_filled_state_shares": {"O": 0.88, "Si": 0.0, "Hf": 0.03, "Lu": 0.01, "Eu": 0.07}, "lowest_empty_state_shares": {"O": 0.14, "Si": 0.0, "Hf": 0.86, "Lu": 0.0, "Eu": 0.0}, "threshold_shift_V": -0.41, "largest_force_left_eV_per_angstrom": 0.505, "dopants": {"Eu": {"effective_coordination_number": 5.35, "oxygen_bond_angstrom": 2.309, "share_of_its_oxygens_on_Si": 0.74, "share_of_its_oxygens_on_Hf": 0.22}, "Lu": {"effective_coordination_number": 4.96, "oxygen_bond_angstrom": 2.182, "share_of_its_oxygens_on_Si": 0.52, "share_of_its_oxygens_on_Hf": 0.44}}, "Si_O_Si_bridges": 36, "oxygens_on_one_Si": 24, "O_O_bonds": 0}, "structure_from_the_learned_potentials": {"cell_angstrom": [10.5, 10.5, 31.0], "elements": "O Si O O O O O O O O O O O Si Si Si O O Si Si O O O O Si Si O Si Si O Si O Si O O O O Si O Si Si O O O Si O O O O O Si O O O O O O O Si O Si O Si O O Si Si Si Si O O O O Hf O O O Hf O O O Hf O O Hf O O Hf Hf O O Hf O O O O Hf O O O O Hf Hf O Hf O Hf Hf O Hf O O O Hf O O Hf O O Hf O O O Hf Hf O Hf O O O O Hf Hf O O Hf O O O O O Hf O O O O O O Lu O Eu O O Eu Eu O O O O O Eu O O O Lu O Lu O O Lu Lu Eu Lu Eu", "tags": "100110001110111100110010000011100110110001111101011010011110000111001100121121222111221122211111122121222221211212221121221121112212211221112221111111111111111111111111111111", "positions_angstrom": [[5.677, 9.264, 12.922], [8.002, 7.991, 6.3], [7.133, 3.147, 7.671], [7.765, 6.721, 9.787], [3.036, 5.059, 11.081], [8.863, 3.274, 5.763], [6.727, 7.056, 5.914], [1.797, 2.548, 8.75], [8.807, 4.087, 12.135], [10.421, 4.998, 14.04], [2.135, 7.485, 14.803], [3.029, 1.208, 6.836], [0.774, 8.838, 12.428], [6.148, 0.046, 12.019], [8.543, 0.36, 15.141], [10.471, 5.367, 15.653], [7.755, 9.486, 5.638], [6.931, 1.698, 5.414], [4.515, 5.281, 11.738], [3.138, 1.087, 15.007], [6.109, 5.636, 8.046], [7.339, 0.576, 7.775], [0.664, 4.351, 9.92], [2.779, 5.827, 8.652], [5.842, 5.8, 6.459], [6.678, 1.872, 8.542], [9.803, 2.257, 8.219], [6.895, 0.259, 6.216], [4.592, 9.213, 9.876], [7.873, 5.832, 13.972], [9.126, 5.308, 13.08], [10.271, 7.116, 8.431], [10.006, 3.238, 6.9], [4.215, 8.64, 15.524], [7.724, 0.218, 12.206], [5.298, 10.439, 6.218], [5.664, 5.364, 10.591], [4.211, 2.453, 12.714], [10.113, 4.796, 7.346], [2.876, 5.554, 7.052], [8.895, 7.682, 9.09], [7.227, 2.095, 10.022], [4.835, 3.917, 12.535], [5.748, 10.182, 10.473], [0.068, 7.722, 11.474], [8.82, 9.454, 14.353], [8.03, 8.326, 7.885], [1.169, 6.788, 10.727], [1.516, 6.285, 6.467], [2.692, 0.005, 13.84], [2.925, 7.929, 16.195], [4.183, 9.732, 8.384], [5.424, 1.389, 12.575], [0.881, 2.665, 6.251], [4.234, 6.1, 6.328], [9.58, 8.473, 10.362], [4.584, 6.558, 12.694], [3.348, 9.293, 10.956], [1.882, 5.479, 10.04], [3.01, 3.944, 6.859], [10.464, 6.344, 7.008], [6.355, 4.455, 5.644], [4.367, 0.51, 7.422], [9.171, 1.686, 14.447], [0.057, 1.779, 10.733], [6.179, 6.396, 9.482], [2.219, 2.569, 7.17], [7.271, 3.165, 6.058], [0.381, 2.761, 9.479], [5.252, 7.734, 9.625], [9.401, 7.14, 6.001], [5.075, 1.674, 8.324], [5.614, 4.384, 16.23], [9.12, 9.971, 25.158], [3.843, 7.155, 21.895], [0.428, 1.777, 21.812], [5.62, 8.507, 23.764], [8.937, 5.854, 21.466], [2.12, 0.73, 23.578], [2.121, 3.256, 23.766], [7.37, 0.764, 25.534], [7.468, 8.319, 19.572], [7.123, 7.443, 17.858], [7.282, 4.635, 21.743], [7.369, 7.389, 24.054], [3.868, 6.015, 25.525], [5.583, 7.479, 20.036], [3.898, 3.21, 20.127], [2.12, 9.972, 25.159], [3.871, 8.823, 25.585], [9.118, 0.725, 23.575], [5.65, 0.583, 21.507], [7.339, 1.894, 21.956], [7.488, 2.467, 18.15], [2.363, 1.706, 19.798], [7.395, 7.15, 21.854], [7.341, 3.185, 20.243], [3.87, 0.765, 25.529], [2.12, 8.506, 23.767], [0.324, 9.662, 21.812], [5.621, 5.982, 23.573], [2.297, 5.83, 21.469], [3.87, 2.14, 24.058], [9.12, 3.25, 23.769], [5.62, 4.724, 25.154], [7.367, 3.575, 25.584], [3.868, 7.391, 24.056], [8.665, 0.77, 18.203], [7.369, 8.823, 25.581], [3.763, 8.41, 19.919], [3.809, 1.875, 21.926], [0.371, 3.572, 25.584], [5.7, 4.441, 19.812], [5.621, 9.974, 25.158], [9.122, 8.502, 23.766], [0.367, 6.013, 25.534], [9.085, 0.335, 21.502], [3.873, 3.151, 18.027], [9.123, 5.974, 23.573], [2.136, 0.521, 21.428], [2.114, 5.979, 23.575], [3.87, 3.574, 25.584], [9.19, 7.183, 19.915], [0.383, 8.352, 20.305], [0.369, 7.385, 24.059], [2.094, 7.169, 19.934], [5.646, 5.866, 21.387], [4.007, 9.872, 21.3], [0.37, 8.822, 25.586], [7.369, 6.016, 25.526], [8.919, 1.678, 20.059], [2.12, 4.723, 25.157], [7.369, 2.138, 24.06], [0.371, 6.81, 21.858], [0.015, 1.953, 18.02], [0.37, 2.137, 24.058], [5.62, 3.257, 23.764], [1.903, 9.683, 19.779], [3.352, 6.702, 17.157], [9.588, 0.117, 16.447], [5.622, 0.731, 23.577], [9.12, 4.722, 25.158], [0.368, 0.762, 25.53], [1.845, 9.027, 16.814], [7.099, 10.017, 18.48], [9.43, 9.713, 19.599], [9.258, 4.476, 16.321], [2.984, 2.025, 11.789], [5.95, 9.159, 16.723], [3.982, 4.648, 21.637], [3.66, 8.373, 13.31], [1.802, 1.43, 15.874], [3.718, 2.449, 14.305], [7.351, 5.89, 16.199], [0.335, 8.763, 15.125], [6.732, 7.776, 15.308], [9.503, 6.818, 12.363], [4.251, 9.439, 18.331], [9.224, 4.289, 20.216], [1.321, 4.546, 16.138], [2.55, 0.408, 17.864], [7.272, 9.862, 21.252], [10.089, 6.914, 15.905], [1.954, 4.305, 20.21], [10.483, 2.572, 15.996], [7.097, 0.559, 15.906], [5.731, 2.402, 16.934], [4.221, 0.802, 16.227], [5.569, 1.87, 20.0], [3.472, 4.71, 16.618], [8.525, 2.091, 11.605], [7.45, 7.991, 13.394], [0.351, 2.912, 19.875], [1.829, 0.304, 11.662]]}, "structure_after_r2SCAN": {"cell_angstrom": [10.5, 10.5, 31.0], "elements": "O Si O O O O O O O O O O O Si Si Si O O Si Si O O O O Si Si O Si Si O Si O Si O O O O Si O Si Si O O O Si O O O O O Si O O O O O O O Si O Si O Si O O Si Si Si Si O O O O Hf O O O Hf O O O Hf O O Hf O O Hf Hf O O Hf O O O O Hf O O O O Hf Hf O Hf O Hf Hf O Hf O O O Hf O O Hf O O Hf O O O Hf Hf O Hf O O O O Hf Hf O O Hf O O O O O Hf O O O O O O Lu O Eu O O Eu Eu O O O O O Eu O O O Lu O Lu O O Lu Lu Eu Lu Eu", "tags": "100110001110111100110010000011100110110001111101011010011110000111001100121121222111221122211111122121222221211212221121221121112212211221112221111111111111111111111111111111", "positions_angstrom": [[5.396, 9.103, 12.923], [8.002, 7.991, 6.3], [7.133, 3.147, 7.671], [7.75, 6.742, 9.822], [3.064, 5.01, 11.05], [8.863, 3.274, 5.763], [6.727, 7.056, 5.914], [1.797, 2.548, 8.75], [8.911, 3.91, 11.635], [10.389, 4.631, 13.726], [1.85, 6.863, 14.415], [3.029, 1.208, 6.836], [0.761, 8.653, 12.442], [5.914, -0.086, 12.133], [8.3, -0.146, 14.472], [10.264, 4.652, 15.383], [7.755, 9.486, 5.638], [6.931, 1.698, 5.414], [4.557, 5.128, 11.667], [3.053, 0.722, 14.73], [6.109, 5.636, 8.046], [7.339, 0.576, 7.775], [0.673, 4.33, 9.917], [2.779, 5.827, 8.652], [5.842, 5.8, 6.459], [6.678, 1.872, 8.542], [9.803, 2.257, 8.219], [6.895, 0.259, 6.216], [4.538, 9.136, 9.844], [7.798, 5.352, 13.573], [9.148, 5.015, 12.744], [10.271, 7.116, 8.431], [10.006, 3.238, 6.9], [3.845, 8.113, 15.247], [7.482, 0.131, 12.361], [5.298, 10.439, 6.218], [5.725, 5.208, 10.533], [4.037, 2.356, 12.687], [10.113, 4.796, 7.346], [2.876, 5.554, 7.052], [8.895, 7.682, 9.09], [7.212, 1.965, 10.034], [4.743, 3.793, 12.55], [5.601, 10.131, 10.551], [0.051, 7.6, 11.434], [8.551, 8.839, 13.882], [8.03, 8.326, 7.885], [1.223, 6.749, 10.704], [1.516, 6.285, 6.467], [2.777, -0.198, 13.438], [2.629, 7.202, 15.834], [4.183, 9.732, 8.384], [5.217, 1.264, 12.694], [0.881, 2.665, 6.251], [4.234, 6.1, 6.328], [9.595, 8.447, 10.368], [4.763, 6.436, 12.566], [3.195, 9.114, 10.761], [1.903, 5.43, 10.017], [3.01, 3.944, 6.859], [10.464, 6.344, 7.008], [6.355, 4.455, 5.644], [4.367, 0.51, 7.422], [9.146, 1.17, 13.899], [0.037, 1.685, 10.66], [6.183, 6.342, 9.483], [2.219, 2.569, 7.17], [7.271, 3.165, 6.058], [0.362, 2.747, 9.475], [5.247, 7.664, 9.661], [9.401, 7.14, 6.001], [5.075, 1.674, 8.324], [5.436, 3.752, 15.843], [8.897, 9.174, 24.653], [3.62, 6.397, 21.411], [0.214, 0.999, 21.34], [5.396, 7.71, 23.259], [8.728, 5.124, 20.972], [1.897, -0.067, 23.073], [1.898, 2.458, 23.261], [7.147, -0.033, 25.028], [7.258, 7.634, 19.076], [6.888, 6.762, 17.426], [7.089, 3.903, 21.254], [7.146, 6.592, 23.549], [3.645, 5.218, 25.02], [5.387, 6.751, 19.592], [3.704, 2.48, 19.649], [1.897, 9.175, 24.654], [3.648, 8.026, 25.08], [8.895, -0.072, 23.07], [5.437, -0.15, 21.004], [7.106, 1.141, 21.474], [7.361, 1.806, 17.724], [2.176, 0.975, 19.371], [7.178, 6.39, 21.405], [7.165, 2.448, 19.793], [3.647, -0.032, 25.024], [1.897, 7.708, 23.262], [0.079, 8.88, 21.316], [5.398, 5.184, 23.068], [2.074, 5.082, 20.968], [3.647, 1.343, 23.553], [8.897, 2.453, 23.264], [5.397, 3.927, 24.649], [7.144, 2.778, 25.079], [3.645, 6.594, 23.551], [8.482, 0.088, 17.706], [7.146, 8.026, 25.076], [3.569, 7.655, 19.488], [3.617, 1.118, 21.452], [0.148, 2.775, 25.079], [5.53, 3.7, 19.343], [5.398, 9.176, 24.653], [8.898, 7.705, 23.261], [0.144, 5.216, 25.029], [8.883, -0.434, 20.998], [3.717, 2.472, 17.589], [8.9, 5.177, 23.068], [1.946, -0.241, 20.963], [1.891, 5.182, 23.07], [3.647, 2.777, 25.079], [8.95, 6.471, 19.45], [0.171, 7.604, 19.792], [0.146, 6.588, 23.554], [1.89, 6.419, 19.45], [5.448, 5.118, 20.894], [3.811, 9.129, 20.855], [0.147, 8.024, 25.08], [7.146, 5.219, 25.02], [8.713, 0.938, 19.602], [1.896, 3.926, 24.652], [7.146, 1.34, 23.554], [0.156, 6.061, 21.365], [-0.136, 1.159, 17.63], [0.147, 1.34, 23.553], [5.397, 2.46, 23.258], [1.723, 8.928, 19.376], [3.145, 5.916, 16.656], [9.352, -0.376, 15.86], [5.399, -0.066, 23.072], [8.897, 3.925, 24.653], [0.145, -0.035, 25.024], [1.526, 8.219, 16.568], [6.928, 9.34, 17.936], [9.238, 8.988, 19.078], [9.028, 3.652, 15.804], [2.872, 1.994, 11.673], [5.687, 8.627, 16.236], [3.778, 3.924, 21.114], [3.295, 8.052, 12.995], [1.658, 0.792, 15.555], [3.438, 2.291, 14.272], [7.16, 5.238, 15.8], [-0.074, 8.031, 14.883], [6.458, 7.193, 14.959], [9.528, 6.598, 12.233], [4.096, 8.718, 17.937], [9.05, 3.54, 19.769], [1.072, 3.776, 15.865], [2.356, -0.327, 17.462], [7.054, 9.139, 20.73], [9.827, 6.146, 15.84], [1.732, 3.54, 19.768], [10.312, 1.844, 15.647], [6.917, 0.107, 15.353], [5.665, 1.799, 16.491], [4.154, 0.26, 15.845], [5.362, 1.14, 19.502], [3.26, 3.921, 16.11], [8.528, 1.866, 11.608], [6.981, 7.418, 12.953], [0.153, 2.151, 19.442], [1.728, 0.203, 11.459]]}, "run_times": ["melt and quench of 2 cells with the learned potential PET-MAD, 64 runs (174 atoms): 2,977 to 5,186 s each on 4 vCPUs (AMD EPYC, Intel Xeon).", "r²SCAN relaxation in VASP, 128 runs (174 atoms): 2,202 to 7,858 s each on 16 vCPUs (AMD EPYC, Intel Xeon).", "HSE06 single point in VASP, 4 runs (174 atoms): 1,638 to 2,605 s each on 16 vCPUs (AMD EPYC, Intel Xeon)."]}